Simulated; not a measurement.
{"formula": "AgPO3", "space_group": "P2_1/c", "property": "point defect", "of": {"defect": "N on O's site", "site": ["O", "4e", 0.4335, 0.6309, 0.2868]}, "method": {"name": "HSE06 supercell at one k-point, with the atoms held where r²SCAN left them after a search in PBEsol, and corrected for its size", "program": "VASP 6.6.1, with our DFT code for the band gap and the permittivities, and pydefect 0.10.1 for the correction", "known_error": "Only two deep acceptors' levels were checked, which were 0.06 and 0.13 eV deeper than measured; it binds localised holes less deeply than our study in r²SCAN, by up to 2 eV in the widest gaps."}, "notes": ["Only the nearest neighbours are listed, so longer bonds may be left out.", "The remaining notes are on the crystal's structure and ground state.", "A crystal with this formula and space group has been made, but this one began from another, predicted structure, and needn't have the same arrangement of atoms.", "r²SCAN puts Cu's and Ag's filled d levels too high, so such a compound's gap is typically 0.8 to 1.5 eV too narrow, and can close."], "caution": "Some of these results are doubtful; see the notes after them.", "values": {"host_band_gap_eV": 3.82, "stable_charges": [0, -1], "further_charges_may_be_stable": true, "transition_levels": [{"charges": "0/-1", "above_valence_band_eV": 0.79, "below_conduction_band_eV": 3.03}]}, "structure": {"cell": {"a": 5.825, "b": 4.278, "c": 11.272, "beta": 109.72}, "sites": [["Ag", "4e", 0.1685, 0.139, 0.4222], ["P", "4e", 0.3563, 0.6277, 0.6709], ["O", "4e", 0.1174, 0.4928, 0.6679], ["O", "4e", 0.4335, 0.6309, 0.2868], ["O", "4e", 0.3842, 0.7256, 0.0565]], "relaxed_in": "r²SCAN", "starting_structure": "a calculated one from the Alexandria database"}, "ground_state": {"method": "r²SCAN", "program": "our DFT code", "energy_above_hull_meV_per_atom": 14, "magnetic_order": "none"}, "notes_on_the_results": {"notes": ["Charges from +1 to −1 were calculated, in a supercell of 80 atoms whose images lie 10.4 Å apart. There, at one mean-value k-point, away from Γ, VASP relaxed eleven defect structures with PBEsol, and then, with r²SCAN, the best at each charge that the defect held. A relaxation stops, often at its first step in the second functional, once it is predicted to gain under 4 meV more in the first or 8 meV in the second, and that gain is counted. One that runs out of steps may have up to 50 meV left. The size correction (after Kumagai and Oba) uses a static permittivity of 7.1 to 10.5 by axis. Of three sites it is on the one that is lowest at a charge of −1, by 0.41 and 0.66 eV in PBEsol. Its other charges were started only there, and on another site its levels may differ.", "VASP then ran HSE06 on three of the defect's structures and on the perfect cell, with the atoms held. Those are the states that were stable in r²SCAN or might become so, and the hybrid hasn't tested any other charge. The valence-band top is the perfect cell's highest level, moved by r²SCAN's step from its k-point to the true top, and the gap of 3.8 eV is HSE06's by our DFT code.", "As the Fermi level rises through the gap, the defect's charge goes from 0 to −1. (0/−1) lies 0.79 eV above the valence-band top and 3.03 eV below the conduction-band bottom. No positive state was found to be stable in the gap (but no starting structure put a second hole into the first one's distortion).", "Counting from the valence-band top, the study from r²SCAN's energies, in the same gap, has (0/−1) at 1.24 eV. That study's energy at a charge of 0 isn't plain r²SCAN's, whose self-interaction tends to spread a carrier. The trapped hole's energy is taken from its orbital, as calculated in the same structure without that carrier.", "At a charge of −1, it has 2 P at 1.58 Å, where O had 2 P at 1.60 Å. At a charge of 0, with one unpaired electron and 62% of the atoms' spin on one Ag, one N and one O, it has 2 P at 1.59 to 1.61 Å, where O had 2 P at 1.60 Å, and one Ag atom has moved 0.8 Å towards the defect's site.", "With self-interaction taken out, the study in r²SCAN traps a hole 1.24 eV from the valence-band top, at a charge of 0. Methods can differ by half an eV or more on such a carrier, even on one structure.", "HSE06 often makes so wide a gap too narrow, by a few tenths of an eV or, in the widest, by over 2 eV, so levels may lie further from one edge or both than is given, and one just inside the true gap may be missed.", "The remaining notes are on the crystal's structure and ground state.", "The crystal's relaxation moved far from the starting structure.", "The crystal lies 14 meV per atom above another structure of this formula, a measured one (COD 2229539) in space group P2_1/c too but with its atoms arranged differently."]}, "run_times": {"this_property": ["Our DFT code, r²SCAN single point (20 atoms, 36 k-points): 13 s on 4 vCPUs (Intel Xeon).", "Our DFT code, r²SCAN single point (20 atoms, 150 k-points): 10 s on 16 vCPUs (Intel Xeon).", "Our DFT code, HSE06 single point (20 atoms, 40 k-points): 70 s on 16 vCPUs (Intel Xeon).", "Our DFT code, r²SCAN single point with band energies (20 atoms, 80 k-points, bands at 4 k-points): 25 s on 4 vCPUs (Intel Xeon).", "Our DFT code, r²SCAN DFPT Γ-point phonons, permittivity and Born charges with their ground state (20 atoms, 60 k-points, further k-points of its own for the field's response): 87 s on 16 vCPUs (Intel Xeon).", "pydefect, finite-size charge corrections, 18 runs: 1 to 3 s each on 4 vCPUs, summing to 37 s.", "Its runs, timed or not, include those on the perfect crystal, and the semilocal search for the defect's structures."]}}